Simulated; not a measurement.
{"formula": "Mg2Mo3O8", "space_group": "P6_3mc", "property": "Seebeck coefficient against doping and temperature", "of": {"carriers": "electrons"}, "method": {"name": "Boltzmann equation at a constant relaxation time, on r²SCAN+U's bands with spin–orbit coupling", "program": "The DFT code and BoltzTraP2 26.3.1", "known_error": "In our only tests with gaps over 1 eV in r²SCAN, on three oxides and TiCoSb, whose gaps reach 2.2 eV, it fell short of all 14 measured coefficients, typically by a third. Our checks add no k-points between the lines that a note describes, so a value can occasionally be off by several times what they show, above all where many bands cross near an edge, as in a supercell."}, "notes": ["Each mass is that of one parabolic band with as many electrons and the same conductivity or Seebeck coefficient.", "The values without an axis are for grains of all orientations side by side.", "While one sign of carrier conducts, the coefficient depends on how the relaxation time changes with energy, and not on its length. The second set of values has scattering in proportion to the density of states, which in doped crystals missed measurements by more, nearly always falling short, and sometimes had the wrong sign.", "Doping only moves the Fermi level in the static crystal's bands, which is crude at 10²¹ per cm³. Phonon drag and polarons are left out, and whether the crystal can be so doped or so heated isn't calculated.", "The remaining notes are on the crystal's structure and ground state.", "In our tests on oxides, the gap in r²SCAN with a U missed measured ones by 0.5 eV on average, and was about as often too wide as too narrow.", "A U works against bonds between atoms of Mo or W, and favours moments in their place: in our tests with r²SCAN, it removed the pairs of MoO₂'s measured structure, and took the real La₂Mo₂O₇ from 9 to 67 meV per atom above the hull. This crystal has such bonds, so its energy above the hull is probably too high."], "caution": "Some of these results are doubtful; see the notes after them.", "values": {"net_doping_per_cm3": [1e+18, 1e+19, 1e+20, 1e+21], "seebeck_coefficient_microvolt_per_K": {"300 K": [-801, -602, -404, -205], "600 K": [-828, -630, -431, -229], "900 K": [-847, -649, -450, -250]}, "seebeck_coefficient_with_scattering_by_density_of_states_microvolt_per_K": {"300 K": [-778, -580, -382, -190], "600 K": [-832, -634, -435, -236], "900 K": [-858, -660, -461, -262]}, "seebeck_coefficient_by_axis_microvolt_per_K": {"a": {"300 K": [-800, -601, -403, -204], "600 K": [-830, -631, -432, -231], "900 K": [-852, -653, -455, -254]}, "c": {"300 K": [-806, -607, -409, -208], "600 K": [null, null, null, null], "900 K": [null, null, null, null]}}, "conductivity_over_relaxation_time_1e18_per_ohm_m_s": {"300 K": [0.0032, 0.032, 0.32, 3.0], "600 K": [0.002, 0.02, 0.2, 1.9], "900 K": [0.0015, 0.015, 0.15, 1.4]}, "conductivity_over_relaxation_time_by_axis_1e18_per_ohm_m_s": {"a": {"300 K": [0.0038, 0.038, 0.37, 3.5], "600 K": [0.0024, 0.024, 0.24, 2.3], "900 K": [0.0018, 0.018, 0.18, 1.7]}, "c": {"300 K": [0.002, 0.02, 0.2, 1.9], "600 K": [null, null, null, null], "900 K": [null, null, null, null]}}, "fermi_level_above_the_conduction_band_bottom_eV": {"300 K": [-0.19, -0.13, -0.07, -0.01], "600 K": [-0.43, -0.31, -0.19, -0.06], "900 K": [-0.67, -0.49, -0.31, -0.13]}, "conductivity_mass_in_electron_masses": {"300 K": [8.9, 8.9, 8.9, 9.5], "600 K": [14, 14, 14, 15], "900 K": [19, 19, 19, 20]}, "seebeck_mass_in_electron_masses": {"300 K": [11, 11, 11, 10], "600 K": [6.7, 6.7, 6.6, 6.2], "900 K": [5.2, 5.2, 5.1, 4.9]}, "highest_power_factor_over_relaxation_time_1e10_W_per_m_K2_s": {"300 K": 12, "600 K": 10, "900 K": 8.8}, "doping_at_that_power_factor_per_cm3": {"300 K": 1e+21, "600 K": 1e+21, "900 K": 1e+21}, "seebeck_coefficient_at_that_power_factor_microvolt_per_K": {"300 K": -205, "600 K": -229, "900 K": -250}, "gap_of_these_bands_eV": 2.49}, "structure": {"cell": {"a": 5.764, "c": 9.91}, "sites": [["Mg", "2b", "1/3", "2/3", 0], ["Mg", "2b", "1/3", "2/3", 0.4347], ["Mo", "6c", 0.1456, 0.8544, 0.6964], ["O", "2a", 0, 0, 0.0532], ["O", "2b", "1/3", "2/3", 0.8021], ["O", "6c", 0.1677, 0.8323, 0.3128], ["O", "6c", 0.4873, 0.5127, 0.5801]], "relaxed_in": "r²SCAN+U (U = 2.7 eV on Mo)", "starting_structure": "a measured one from the Crystallography Open Database"}, "ground_state": {"method": "r²SCAN+U", "program": "dft", "energy_above_hull_meV_per_atom": 68, "magnetic_order": "none"}, "notes_on_the_results": {"notes": ["The electrons are so heavy that they may hop rather than move in bands, which the calculation assumes.", "The bands have a gap of 2.49 eV, against a gap of 2.50 eV without spin–orbit coupling.", "Within 0.3 eV of their bottom, the conduction bands have minima at M (3 valleys), at L (3 valleys, 0.03 eV higher), at K (2 valleys, with one spin, 0.21 eV higher), at H (2 valleys, with one spin, 0.21 eV higher) and further off at other points. Valleys with a barrier of under 15 meV between them count as one. Where the coupling parts the spins, a valley that is named for a point may lie beside it. Where two bands cross, the interpolation can make the crossing look like a valley.", "The sums count the calculated bands' states within 1.2 eV of the band edges, with BoltzTraP2's limit on the Fermi function's argument (fd._FD_XMAX) set to 60. For the second set, our script finds the mean squared velocity at each energy in bins of 0.005 meV, on up to eight randomly shifted k-meshes.", "BoltzTraP2 interpolated the bands from 72 k-points that symmetry leaves distinct, and misses further points near the edges by about 1 meV. The crystal's lattice planes lie up to 9.9 Å apart, so each k-point near a band edge was put on a line of 16 across the zone, at right angles to those planes. As a check, the sums were repeated with lines of half as many, and with a Fourier series that is smoother from one line to the next, each time with other random shifts. That changes the given tables of Seebeck coefficients and conductivities by 5% or less, with a coefficient's size taken as at least 86 μV/K and at most 500. Any that it changes by over 5%, or doesn't give, is null, as is an axis's coefficient wherever its conductivity is. So is any mass or power factor that rests on one, or itself changes by over 10%, or whose best doping isn't settled.", "The highest power factor is sought among the dopings of 10¹⁷ to 10²¹ per cm³ that give the coefficient the carriers' own sign, and leave the Fermi level within 0.5 eV of the gap. At 300, 600 and 900 K it is still rising at one of those limits."]}, "run_times": {"this_property": ["r²SCAN+U+SOC single point with band energies, 3 runs (26 atoms, 48 k-points): from 93 s (bands at 24 k-points) to 8.4 min (bands at 54 k-points) on 16 vCPUs, summing to 12 min.", "BoltzTraP2, band interpolation and Boltzmann transport, 3 runs (26 atoms, 32 bands): from 35 s (72 irreducible k-points) to 47 s (40 irreducible k-points) on 4 vCPUs (AMD EPYC), summing to 2.0 min.", "BoltzTraP2, band interpolation and search for valleys (26 atoms, 32 bands, 24 irreducible k-points): 2 s on 4 vCPUs (AMD EPYC).", "Together these used 3.3 vCPU-hours."]}}